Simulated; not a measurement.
{"series": "The hop of an interstitial O in crystals with a gap, at the charge -2", "what_changes": "the host", "about": "These values are gathered from the members' own records, and the series may have further members that aren't given here. A pair of members is compared in the methods that have both. The methods disagree on it if two put it in opposite orders, each by more than any stated margin, and it's otherwise too close to tell if one is within that margin. Signs are counted likewise. A percentage is null where the mean size is within the margin. Agreement between methods doesn't show that they're right.", "quantities": [{"quantity": "the migration volume, in Å³", "methods_and_checks": ["Plane-wave PAW DFT, from supercells' stresses, with each method on its own lattice. This kind missed its check against measurements. The main methods missed five measured migration volumes, all small, by 93% of their mean size on average. Only one was in a host with a gap, germanium, where r²SCAN has the right sign but over twice the size. No saddle's anisotropy was checked. A migration volume can depend on the supercell's size, mostly in oxides and Ge. In r²SCAN a larger supercell changed 13 of 77 migration volumes by over 10% and 0.5 Å³, with a median of 19% among those. Ten of them were among the 32 in oxides, and two among the five in Ge."], "members": [{"member": "4H-SiC", "r²SCAN": 1.9, "HSE06": 1.8, "DD-r²SCAN": 1.8}, {"member": "wurtzite AlN", "r²SCAN": 2.5, "HSE06": 2.6, "PBEsol": 2.7}, {"member": "zinc-blende AlAs", "r²SCAN": -4.1, "HSE06": -4.8, "PBEsol": -4.7}, {"member": "zinc-blende ZnS", "r²SCAN": -8.8, "HSE06": -9.4, "PBEsol": -8.8}, {"member": "zinc-blende ZnTe", "r²SCAN": -13.2, "HSE06": -13.6, "PBEsol": -12.2}, {"member": "β-Si3N4", "r²SCAN": -2.2, "HSE06": -2.1, "PBEsol": -2.1}], "agreement": {"margin": 0.7, "all methods": {"on_each_member's_sign": {"agree": 6, "disagree": 0}, "on_each_pair's_order": {"agree": 14, "disagree": 0, "too_close_to_tell": 1}}, "HSE06 against r²SCAN": {"on_each_member's_sign": {"agree": 6, "disagree": 0}, "on_each_pair's_order": {"agree": 14, "disagree": 0, "too_close_to_tell": 1}, "mean_difference": -0.267, "mean_absolute_difference_as_percent_of_the_mean_size": 6.1, "mean_absolute_difference_in_changes_between_members_as_percent_of_their_mean_size": 5.7}, "PBEsol against r²SCAN": {"on_each_member's_sign": {"agree": 5, "disagree": 0}, "on_each_pair's_order": {"agree": 10, "disagree": 0}, "mean_difference": 0.14, "mean_absolute_difference_as_percent_of_the_mean_size": 6.2, "mean_absolute_difference_in_changes_between_members_as_percent_of_their_mean_size": 8.9}}}]}